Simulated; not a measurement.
{"reaction": "[Co(H₂O)₆]²⁺ + C₅H₅N ⇌ [Co(C₅H₅N)(H₂O)₅]²⁺ + H₂O", "what": "Binding of C₅H₅N, to give Co(II) with 1 × pyridine, at a net charge of +2", "ligand": {"name": "pyridine", "as_a_neutral_molecule": "C₅H₅N", "SMILES_without_its_movable_protons,_and_with_its_donors_numbered": "c1cccc[n:1]1"}, "about": "An equilibrium in water at 25 °C and infinite dilution, of the sort that decides what wet etches, cleans and polishes dissolve and keep in solution. A complex here has one central atom, and is given in its lowest form found, with whatever number of bound waters that has. Ions and ligands are crossed to fill series, so many of these species would really precipitate, polymerise or react further, or form too slowly to be seen, and none of that is considered.", "series": ["Binding of C₅H₅N, to give M(II) with 1 × pyridine, at a net charge of +2", "Binding of L, with a charge of 0, to give Co(II) with 1 × L, at a net charge of +2", "Binding of C₅H₅N, to give Co(II) with n × pyridine, at a net charge of +2"], "method": {"solvent": "There are two models of the water, both inside a continuum. The fuller one gives each solute 12 explicit outer waters, beyond any that are bound to its centre. The other has no outer waters. The continuum has no hydrogen bonds, and hydrates small or highly charged ions too weakly, so without outer waters a reaction that neutralises charge is often too favourable by many powers of ten.", "structures": "The learned potential OrbMol-v2, with a cheap continuum and corrections from DFT, searched the number of bound waters, the donors, the protons' places, the shape and the conformation. The lowest forms were then relaxed in B3LYP-D4 by PySCF, in C-PCM water with SMD's radii, with def2-SVP on H to F, def2-TZVP on heavier atoms (less the main groups' f functions), and diffuse functions on N, chalcogens and halogens. They were ranked by their free energy in ωB97M-V, the main method, less 8 kJ/mol for each bound water, which is our estimate of its gain from outer waters. The lowest was given outer waters, as were any close second and any likely form with one or two more bound waters, which may last only among outer ones. The lowest of those was then taken, by that method and the potential's vibrations, or by DFT's own where those were in doubt. It's used in every method. The model with no outer waters uses the form from which that cluster was begun, which needn't be its own lowest. Except under its clusters, a species is described below as it is with no outer waters.", "outer_waters": "The learned potential searched about 250 arrangements of the outer waters on that form, and B3LYP-D4 relaxed the whole of the likeliest cluster in which the solute keeps its protons and ligands. Its vibrations are from one-sided differences of DFT's forces, less the potential's estimate of their anharmonic error. A solute X has the chemical potential of X(H₂O)₁₂, less that of (H₂O)₁₂ at a twelfth of the liquid's concentration. One minimum so stands for the liquid's many arrangements. Bound waters may come off as it relaxes, which leaves more than 12 outer ones, and those further ones are subtracted at water's own chemical potential. The solute's conformation isn't searched again among the waters, so it may keep an inner hydrogen bond that they would really open. A free ligand, or an ion with only water's ligands, usually has the mean of two or three independent searches. Any CCSD(T) value with outer waters is ωB97M-V's, plus what CCSD(T) changes in the reaction without them, in which each proton is for this counted as H₃O⁺ less H₂O. There is none if a species has another form among the waters.", "free_energies": "All methods share the terms for nuclear motion: a rigid rotor with B3LYP-D4's unscaled harmonic vibrations, from differences of its forces, with Grimme's free-rotor entropy for modes under about 100 cm⁻¹. Small imaginary wavenumbers, which waters' nearly free turns often give, count as real. The terms include the spin's multiplicity and the symmetry number, which for a complex and its clusters is that of its donors on the nearest ideal polyhedron, halved if it's chiral and its ligand isn't. A linear complex has the whole molecule's, if that is larger. Other forms, conformers and orbital degeneracy aren't counted. Solutes are at 1 mol/L, and water is the pure liquid.", "energies": "Final energies are single points by PySCF, in the def2-TZVPD basis with density fitting, in SMD's continuum of water at 25 °C, with SMD18's radii for Br and I and at least 2 Å for each metal. Elements past Kr have def2's scalar-relativistic core potentials, and there is no other relativity, no spin–orbit coupling and no counterpoise correction. The second continuum is C-PCM, with 1.2 times the van der Waals radii (1.32 Å for H, and at least 2.4 Å for metals) and no surface tensions. The values in a vacuum are on the same structures. There most ions with two or more negative charges don't bind their last electrons, which only the basis holds in. Open shells are unrestricted. Several fillings of the centre's open shell were tried where its levels lie close.", "water": "With outer waters, a water molecule's chemical potential is the step from (H₂O)₁₂ to (H₂O)₁₃, by the means of about 16 searches of each. Without them, it's that of one molecule in the continuum, at 55.34 mol/L.", "properties": "Charges, spins and Wiberg's bond orders are of ωB97M-V's orbitals in SMD, in intrinsic atomic orbitals that are built on the free atoms' Hartree–Fock orbitals. The frontier levels are that calculation's too, where the lowest empty one is often a diffuse state, and the dipole is about the centre of mass.", "tests": "Of 464 species that were searched again with twice the starts, 13 came out over 14 kJ/mol lower with outer waters, which is 2.5 powers of ten in a constant, and 13 as much higher. The largest fall was 25 kJ/mol. Of 925 searches of outer waters on ions that had several, 1 ended over 25 kJ/mol above their middle one, or the lower of two. Such a stray is left out, but wouldn't be noticed in a complex with a ligand, which nearly always has only one. In 189 reactions with no outer waters, ωB97M-V/def2-QZVPPD was 2.9 kJ/mol from the main method on average (4.2% of their free energies' mean size). In 189 reactions with no outer waters, ωB97M-V by Psi4 was 0.9 kJ/mol from the main method on average (1.3% of their free energies' mean size).", "runs": "The runs below include those on rival forms, whose warnings needn't apply to the forms that are used."}, "results": [{"model": "with 12 outer waters", "equation": "[Co(H₂O)₆]²⁺ + C₅H₅N ⇌ [Co(C₅H₅N)(H₂O)₅]²⁺ + H₂O", "known_error": "Against 553 binding constants that were measured, or follow from measured constants, ωB97M-V's values with 12 outer waters were 2.5 powers of ten off on average (50% of their mean size), with a mean error of +1.8. The other methods' average misses were: PBE0-D3(BJ) 3.3, r²SCAN-D4 2.9, CCSD(T) 2.5 (on 131). Between like-charged cases that differ only in the ion or the ligand, the 2741 changes were off by 67% of their measured mean size, and 92% of the 1754 of a power of ten or more had the right sign. Within one oxidation state, the 2708 changes were off by 67% of their measured mean size, and 92% of the 1736 of a power of ten or more had the right sign. The check of ωB97M-V, whose marks were 2 powers of ten, 50% and 85%, was missed. For the 270 with a ligand that we class, like this one, as binding by one donor, the mean error was +0.3, with a standard deviation of 1.9. For the 78 with this case's charges, the mean error was +2.4, with a standard deviation of 1.8. For the 52 with this ion, the mean error was +2.8, with a standard deviation of 2.4. Too few have this ligand to give an error for those.", "scatter": "Independent searches of one solute's outer waters scatter by about 6 kJ/mol, which here is a standard deviation of about 1.3 in the value.", "log₁₀ K of binding": {"ωB97M-V": 5.2, "PBE0-D3(BJ)": 5.6, "r²SCAN-D4": 5.1}, "agreement": "The 3 methods agree in sign, and span 0.5, or 10% of ωB97M-V's value. They share the structures and the model of the water, whose errors aren't in that spread."}, {"model": "with no outer waters", "equation": "[Co(H₂O)₆]²⁺ + C₅H₅N ⇌ [Co(C₅H₅N)(H₂O)₅]²⁺ + H₂O", "known_error": "Against 553 binding constants that were measured, or follow from measured constants, ωB97M-V's values with no outer waters were 9.3 powers of ten off on average (185% of their mean size), with a mean error of +9.3. The other methods' average misses were: PBE0-D3(BJ) 10.0, r²SCAN-D4 10.1, LC-ωPBE-D3(BJ) 10.4, CCSD(T) 9.1 (on 188). Between like-charged cases that differ only in the ion or the ligand, the 2741 changes were off by 121% of their measured mean size, and 93% of the 1754 of a power of ten or more had the right sign. Within one oxidation state, the 2708 changes were off by 120% of their measured mean size, and 93% of the 1736 of a power of ten or more had the right sign. The check of ωB97M-V, whose marks were 2 powers of ten, 50% and 85%, was missed. For the 270 with a ligand that we class, like this one, as binding by one donor, the mean error was +6.9, with a standard deviation of 5.1. For the 78 with this case's charges, the mean error was +4.3, with a standard deviation of 3.5. For the 52 with this ion, the mean error was +7.8, with a standard deviation of 5.1. Too few have this ligand to give an error for those.", "log₁₀ K of binding": {"ωB97M-V": 2.0, "PBE0-D3(BJ)": 2.4, "r²SCAN-D4": 2.3, "LC-ωPBE-D3(BJ)": 3.1}, "agreement": "The 4 methods agree in sign, and span 1.1, or 55% of ωB97M-V's value. They share the structures and the model of the water, whose errors aren't in that spread.", "in_another_continuum": {"ωB97M-V in C-PCM": 2.3}}], "free_energy's_parts_kJ_per_mol": {"ωB97M-V energy in a vacuum": -134.5, "ωB97M-V SMD solvation": 102.0, "B3LYP-D4 nuclear motion, with spin and symmetry": 21.2, "total with no outer waters": -11.2, "ωB97M-V change to the model with outer waters": -18.7, "total with 12 outer waters": -29.9}, "species": [{"species": "[Co(H₂O)₆]²⁺", "spin": "quartet", "spins_tried": ["quartet"], "ωB97M-V_⟨S²⟩": 3.754, "coordination_number": 6, "shape": "octahedral", "bonds_to_the_centre": [{"donor": "H₂O", "B3LYP-D4_lengths_Å": [2.112, 2.113, 2.113, 2.126, 2.126, 2.126], "ωB97M-V_bond_orders": [0.16, 0.16, 0.16, 0.16, 0.16, 0.16]}], "ωB97M-V_charges_e": {"Co": 1.44, "H₂O, on average": 0.09}, "ωB97M-V_spin_on_the_centre": 2.8, "most_positive_proton": {"on": "O", "ωB97M-V_charge_e": 0.436, "B3LYP-D4_bond_length_Å": 0.971}, "ωB97M-V_levels_eV": {"highest filled": -10.672, "lowest empty": 0.311}, "ωB97M-V_dipole_D": 8.37, "ωB97M-V_SMD_solvation_energy_kJ_per_mol": -928.8, "B3LYP-D4_zero_point_energy_kJ_per_mol": 384.8, "B3LYP-D4_symmetric_stretch_of_the_bonds_to_the_centre_cm⁻¹": 346, "symmetry_number": 24, "searched": {"relaxations by the learned potential": 396, "constitutions ranked by DFT": 13, "forms that DFT began to relax": 12}, "other_forms": [{"form": "[Co(H₂O)₅]²⁺", "spin": "quartet", "shape": "trigonal bipyramidal", "donors": {"H₂O": 5}, "free_energy_above_it_with_no_outer_waters_kJ_per_mol": {"ωB97M-V": 27.5, "PBE0-D3(BJ)": 23.6, "r²SCAN-D4": 29.8, "LC-ωPBE-D3(BJ)": 21.7}}], "its_clusters_with_outer_waters": [{"hydrogen_bonds_given_to_the_outer_waters": 12, "hydrogen_bonds_taken_from_them": 6, "ωB97M-V_charge_on_them_e": 0.52, "B3LYP-D4_bonds_to_the_centre_Å": {"H₂O": [2.138, 2.142, 2.143, 2.153, 2.156, 2.156]}, "ωB97M-V_chemical_potential_less_that_with_no_outer_waters_kJ_per_mol": -12.3}, {"hydrogen_bonds_given_to_the_outer_waters": 12, "hydrogen_bonds_taken_from_them": 3, "ωB97M-V_charge_on_them_e": 0.63, "B3LYP-D4_bonds_to_the_centre_Å": {"H₂O": [2.072, 2.134, 2.137, 2.148, 2.15, 2.172]}, "ωB97M-V_chemical_potential_less_that_with_no_outer_waters_kJ_per_mol": -23.4}, {"hydrogen_bonds_given_to_the_outer_waters": 12, "hydrogen_bonds_taken_from_them": 4, "ωB97M-V_charge_on_them_e": 0.59, "B3LYP-D4_bonds_to_the_centre_Å": {"H₂O": [2.073, 2.13, 2.151, 2.156, 2.162, 2.167]}, "ωB97M-V_chemical_potential_less_that_with_no_outer_waters_kJ_per_mol": -14.9}]}, {"species": "C₅H₅N", "spin": "singlet", "ωB97M-V_most_negative_donor's_charge_e": -0.41, "ωB97M-V_levels_eV": {"highest filled": -9.622, "lowest empty": 1.202}, "ωB97M-V_dipole_D": 3.32, "ωB97M-V_SMD_solvation_energy_kJ_per_mol": -19.4, "B3LYP-D4_zero_point_energy_kJ_per_mol": 232.2, "symmetry_number": 2, "searched": {"relaxations by the learned potential": 88, "constitutions ranked by DFT": 1, "forms that DFT began to relax": 1}, "its_clusters_with_outer_waters": [{"hydrogen_bonds_given_to_the_outer_waters": 0, "hydrogen_bonds_taken_from_them": 1, "ωB97M-V_charge_on_them_e": -0.12, "ωB97M-V_chemical_potential_less_that_with_no_outer_waters_kJ_per_mol": 17.3}, {"hydrogen_bonds_given_to_the_outer_waters": 0, "hydrogen_bonds_taken_from_them": 1, "ωB97M-V_charge_on_them_e": -0.11, "ωB97M-V_chemical_potential_less_that_with_no_outer_waters_kJ_per_mol": 18.2}, {"hydrogen_bonds_given_to_the_outer_waters": 0, "hydrogen_bonds_taken_from_them": 2, "ωB97M-V_charge_on_them_e": -0.12, "ωB97M-V_chemical_potential_less_that_with_no_outer_waters_kJ_per_mol": 18.0}]}, {"species": "[Co(C₅H₅N)(H₂O)₅]²⁺", "spin": "quartet", "spins_tried": ["quartet"], "ωB97M-V_⟨S²⟩": 3.755, "coordination_number": 6, "shape": "octahedral", "opposite_each_other": ["H₂O and H₂O", "H₂O and H₂O", "H₂O and ring N of C₅H₅N"], "bonds_to_the_centre": [{"donor": "ring N of C₅H₅N", "B3LYP-D4_lengths_Å": [2.108], "ωB97M-V_bond_orders": [0.22]}, {"donor": "H₂O", "B3LYP-D4_lengths_Å": [2.132, 2.135, 2.141, 2.144, 2.148], "ωB97M-V_bond_orders": [0.16, 0.15, 0.15, 0.15, 0.15]}], "ωB97M-V_charges_e": {"Co": 1.42, "C₅H₅N": 0.13, "H₂O, on average": 0.09}, "ωB97M-V_spin_on_the_centre": 2.79, "most_positive_proton": {"on": "O", "ωB97M-V_charge_e": 0.434, "B3LYP-D4_bond_length_Å": 0.971}, "ωB97M-V_levels_eV": {"highest filled": -10.022, "lowest empty": 0.307}, "ωB97M-V_dipole_D": 5.16, "ωB97M-V_SMD_solvation_energy_kJ_per_mol": -815.4, "B3LYP-D4_zero_point_energy_kJ_per_mol": 561.8, "symmetry_number": 4, "searched": {"relaxations by the learned potential": 176, "constitutions ranked by DFT": 5, "forms that DFT began to relax": 9}, "other_forms": [{"form": "[Co(C₅H₅N)(H₂O)₄]²⁺", "spin": "quartet", "shape": "trigonal bipyramidal", "donors": {"ring N of C₅H₅N": 1, "H₂O": 4}, "free_energy_above_it_with_no_outer_waters_kJ_per_mol": {"ωB97M-V": 21.0, "PBE0-D3(BJ)": 15.2, "r²SCAN-D4": 20.3, "LC-ωPBE-D3(BJ)": 13.9}}], "B3LYP-D4_harmonic_wavenumbers_cm⁻¹": "52 61 63 75 90 100 112 115 134 140 142 149 152 174 179 189 198 199 244 276 310 320 333 384 389 401 407 417 436 441 544 564 578 620 644 649 672 720 779 897 979 1020 1042 1047 1052 1083 1095 1149 1225 1326 1373 1476 1513 1578 1580 1584 1601 1603 1628 1660 3200 3206 3211 3220 3223 3751 3751 3752 3754 3757 3827 3827 3828 3829 3831", "B3LYP-D4_atoms_Å": "Co 0.000 0.000 0.000; C 0.052 2.356 1.885; C -0.010 3.076 3.075; C -0.256 2.388 4.265; C -0.428 1.002 4.219; C -0.350 0.357 2.987; N -0.115 1.021 1.840; H 0.240 2.857 0.933; H 0.132 4.158 3.061; H -0.312 2.923 5.216; H -0.621 0.422 5.122; H -0.481 -0.724 2.909; O -1.269 1.431 -0.963; O 0.130 -1.025 -1.883; O -1.720 -1.158 0.544; O 1.681 1.086 -0.743; O 1.193 -1.623 0.696; H -1.902 1.900 -0.395; H -0.802 2.124 -1.457; H -0.351 -0.601 -2.612; H -0.168 -1.948 -1.879; H -2.489 -0.651 0.853; H -2.056 -1.731 -0.165; H 2.374 0.540 -1.148; H 2.141 1.678 -0.127; H 1.220 -1.787 1.653; H 2.120 -1.615 0.408", "its_clusters_with_outer_waters": [{"hydrogen_bonds_given_to_the_outer_waters": 10, "hydrogen_bonds_taken_from_them": 4, "ωB97M-V_charge_on_them_e": 0.5, "B3LYP-D4_bonds_to_the_centre_Å": {"ring N of C₅H₅N": [2.128], "H₂O": [2.121, 2.151, 2.166, 2.167, 2.173]}, "ωB97M-V_chemical_potential_less_that_with_no_outer_waters_kJ_per_mol": -26.9}], "the_first_cluster's_B3LYP-D4_atoms_Å": "Co 0.000 0.000 0.000; C -0.105 2.671 1.462; C -0.177 3.574 2.521; C -0.257 3.077 3.824; C -0.255 1.694 4.018; C -0.177 0.861 2.903; N -0.110 1.340 1.649; H -0.043 3.019 0.431; H -0.170 4.646 2.319; H -0.317 3.758 4.676; H -0.312 1.258 5.017; H -0.170 -0.224 3.012; O -1.372 1.200 -1.141; O 0.145 -1.398 -1.650; O -1.655 -1.144 0.802; O 1.632 1.131 -0.882; O 1.383 -1.202 1.069; H -2.098 1.602 -0.587; H -0.904 1.955 -1.577; H -0.585 -1.254 -2.292; H 0.080 -2.354 -1.365; H -2.265 -0.634 1.385; H -2.238 -1.559 0.104; H 2.091 0.564 -1.549; H 2.323 1.310 -0.193; H 1.010 -2.041 1.414; H 2.256 -1.395 0.653; O 0.267 3.118 -2.171; H 0.416 3.071 -3.128; H 0.941 2.518 -1.772; O 3.838 -1.318 -0.114; H 3.576 -1.222 -1.064; H 4.474 -2.047 -0.071; O 2.673 -0.790 -2.497; H 1.768 -1.168 -2.409; H 2.904 -0.780 -3.456; O -3.260 -2.209 -1.058; H -2.985 -1.710 -1.858; H -3.035 -3.145 -1.252; O -2.127 -0.610 -3.008; H -2.323 -0.302 -3.905; H -1.984 0.194 -2.450; O -0.268 -3.253 1.803; H -0.505 -3.656 2.652; H -0.933 -2.545 1.620; O 0.035 -3.960 -0.864; H -0.056 -3.878 0.110; H -0.823 -4.335 -1.161; O 3.649 1.264 0.934; H 3.295 1.206 1.834; H 3.876 0.338 0.691; O 3.427 -0.723 -5.143; H 3.249 -1.547 -5.624; H 2.974 -0.038 -5.660; O -3.371 0.335 2.387; H -3.001 0.617 3.239; H -4.233 -0.057 2.598; O -3.328 2.238 0.381; H -3.019 3.076 0.757; H -3.383 1.622 1.148; O -2.509 -4.861 -1.629; H -2.650 -5.148 -2.546; H -2.897 -5.564 -1.083"}], "run_times": ["a search by a learned potential (OrbMol-v2, with a cheap continuum), with single points by B3LYP-D4 in C-PCM water in PySCF, 4 runs (3 to 22 atoms): 18 to 286 s each on 8 vCPUs (AMD EPYC).", "relaxation of the likeliest forms by B3LYP-D4 in C-PCM water, in PySCF, 2 runs (22 atoms): 819 to 1,046 s each on 8 vCPUs (AMD EPYC, Intel Xeon).", "a search by a learned potential (OrbMol-v2, with a cheap continuum), with single points and forces by B3LYP-D4 in C-PCM water in PySCF, 2 runs (22 to 30 atoms): 264 to 838 s each on 8 vCPUs (AMD EPYC).", "relaxation of the likeliest forms by B3LYP-D4 in C-PCM water, in PySCF, 2 runs (3 to 11 atoms): 17 to 36 s each on 4 vCPUs (AMD EPYC).", "vibrations by B3LYP-D4 in C-PCM water, in PySCF, 2 runs (3 to 11 atoms): 5 to 100 s each on 4 vCPUs (AMD EPYC, Intel Xeon).", "def2-TZVPD single points in PySCF, in four functionals in SMD water, and in ωB97M-V also in C-PCM and a vacuum, 10 runs (3 to 27 atoms): 11 to 1,859 s each on 4 vCPUs (AMD EPYC, Intel Xeon).", "vibrations by B3LYP-D4 in C-PCM water, in PySCF, 4 runs (16 to 27 atoms): 251 to 1,192 s each on 16 vCPUs (AMD EPYC, Intel Xeon).", "a search of outer waters by a learned potential (OrbMol-v2, with a cheap continuum), 7 runs (47 to 63 atoms): 677 to 1,591 s each on 32 vCPUs (AMD EPYC).", "relaxation with outer waters by B3LYP-D4 in C-PCM water, in PySCF, 6 runs (47 to 55 atoms): 765 to 1,806 s each on 16 vCPUs (AMD EPYC, Intel Xeon).", "vibrations with outer waters by B3LYP-D4 in C-PCM water, in PySCF, 17 runs (47 to 63 atoms): 1,413 to 2,550 s each on 32 vCPUs (AMD EPYC, Intel Xeon).", "def2-TZVPD single points in PySCF, in three functionals in SMD water, 6 runs (47 to 55 atoms): 808 to 1,709 s each on 16 vCPUs (AMD EPYC, Intel Xeon).", "relaxation of the likeliest forms by B3LYP-D4 in C-PCM water, in PySCF (30 atoms): 2,117 s on 16 vCPUs (AMD EPYC).", "relaxation with outer waters by B3LYP-D4 in C-PCM water, in PySCF (63 atoms): 1,329 s on 32 vCPUs (AMD EPYC).", "def2-TZVPD single points in PySCF, in three functionals in SMD water (63 atoms): 1,683 s on 32 vCPUs (AMD EPYC)."]}